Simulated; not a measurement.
{"formula": "LaRu4Sb12", "space_group": "Im-3", "property": "the elastic constants, and the bulk, shear and Young's moduli", "method": {"name": "small strains, starting from the crystal as relaxed in RPBE", "program": "our DFT code", "run_in": "RPBE", "as_run": ["Our DFT code strained the relaxed crystal, in RPBE."], "in_general": "The cell is strained slightly along each independent direction, its atoms are relaxed, and the elastic constants are read from the stresses, in the ground state's own method and magnetic order. The moduli are Hill's means for a dense polycrystal at 0 K. They say how a perfect crystal gives at first, and nothing of when it yields or breaks. Our DFT code, VASP or ABINIT gives the forces and stresses, and our own scripts fit the constants to them. Outside our DFT code they also relax the atoms, and they correct VASP's stress for its cutoff."}, "notes": ["Our DFT code strained the relaxed crystal, in RPBE."], "values": {"bulk_modulus_in_GPa": 88, "shear_modulus_in_GPa": 47, "Young's_modulus_in_GPa": 121}, "structure": {"cell": {"a": 9.455}, "sites": [["La", "2a", 0, 0, 0], ["Ru", "8c", 0.25, 0.25, 0.25], ["Sb", "24g", 0, 0.1585, 0.3405]], "relaxed_in": "RPBE", "starting_structure": "a calculated one from the Materials Project"}, "notes_on_the_results": {"notes": ["Elastic constants in GPa (atoms relaxed under strains of about 2%): C₁₁ = 177, C₁₂ = 44.1, C₄₄ = 37.7.", "A polycrystal, by Hill's mean: bulk modulus 88.4 GPa, shear modulus 47.4 GPa, Young's modulus 121 GPa, Poisson's ratio 0.27."]}, "run_times": {"this_calculation": ["Our DFT code, RPBE relaxation in a fixed cell for the elastic constants, 2 runs (17 atoms, 9×9×9 k-mesh): 3.5 min (5 steps) and 7.4 min (6 steps) on 16 vCPUs."]}}